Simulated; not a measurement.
{"formula": "NbCoNi", "space_group": "Cmcm", "property": "electric field gradients and quadrupole couplings", "method": {"name": "r²SCAN", "program": "our DFT code", "known_error": "In our tests on 74 crystals, none a known magnet or with a U, 83 quadrupole couplings lay typically 10% from the measured ones, but small ones can be far off, and in four salts with nearly degenerate d orbitals Fe's Mössbauer splittings were mostly 1.6 to 3 times too large."}, "notes": ["The gradients are for atoms at rest. Vzz is the tensor's principal value of largest size. A coupling is the size of eQVzz/h, for the isotope's tabulated quadrupole moment Q (Stone, IAEA, INDC(NDS)-0833, 2021).", "The gradient at Ni is less sure than the known error says. In our repeats of gradients over 0.3 × 10²¹ V/m² that passed our other checks, our DFT code's and VASP's sizes differed by over a quarter at 17 of 48 sites of Ni and 12 of 44 of Ir, against 4% of all others.", "The gradients are those of the magnetic state, whose order, uneven filling of the orbitals or slight distortion can give a site a gradient or an asymmetry that the structure's symmetry forbids. Where it makes a site's atoms differ, the largest is given. An NQR line leaves out the hyperfine field of that order, which would split it.", "The remaining notes are on the crystal's structure and ground state.", "r²SCAN puts the magnetic metals Cr, Fe and Co too low in energy beside many of their compounds, so one that has been made can seem unstable, most of all where that element is among its competing phases.", "r²SCAN can give a metal moments that are too large, or that the real one lacks, and can choose the wrong order."], "caution": "Some of these results are doubtful; see the notes after them.", "structure": {"cell": {"a": 3.402, "b": 11.673, "c": 3.939}, "sites": [["Nb", "4c", 0, 0.0947, 0.25], ["Co", "4c", 0, 0.4167, 0.25], ["Ni", "4c", 0, 0.7563, 0.25]], "relaxed_in": "r²SCAN", "starting_structure": "a calculated one from the Alexandria database"}, "values": {"sites": {"Nb": {"Vzz_1e21_V_per_m2": 1.01, "asymmetry": 0.79, "Vzz_axis": "at 37° to its shortest bond (to Ni)", "isotope": "93Nb", "quadrupole_coupling_size_MHz": 7.82, "highest_NQR_line_MHz": 1.23}, "Co": {"Vzz_1e21_V_per_m2": -0.94, "asymmetry": 0.41, "isotope": "59Co", "quadrupole_coupling_size_MHz": 9.57, "highest_NQR_line_MHz": 2.02}, "Ni": {"Vzz_1e21_V_per_m2": -1.3, "asymmetry": 0.33, "isotope": "61Ni", "quadrupole_coupling_size_MHz": 5.1, "highest_NQR_line_MHz": 2.6}}}, "ground_state": {"method": "r²SCAN", "program": "our DFT code", "energy_above_hull_meV_per_atom": 58, "magnetic_order": "antiferromagnetic"}, "notes_on_the_results": {"notes": ["By Löwdin's projections, Nb's d orbitals hold 4.50 electrons, and dxy + dx²−y² − (dxz + dyz)/2 − dz² is 0.00, with z along the axis of Vzz. These counts move charge from anions to cations, so they compare only between sites with like neighbours, and to about 0.03 electron. A positive imbalance makes Vzz more positive, but uneven p orbitals, which aren't counted, often outweigh it.", "At Co and Ni, a coarser mesh of k-points may change the gradient by up to a quarter, or by 0.04 × 10²¹ V/m² where it is small.", "The remaining notes are on the crystal's structure and ground state.", "In its magnetic order, a distortion strains the crystal by up to 0.2%, which is averaged out in the structure that is given."]}, "run_times": {"this_property": ["Our DFT code, r²SCAN single point with electric field gradients, 2 runs (12 atoms, spin-polarised): 50 s (588 k-points) and 76 s (1,152 k-points) on 16 vCPUs (AMD EPYC).", "Our DFT code, r²SCAN single point (12 atoms, 588 k-points, spin-polarised): 56 s on 16 vCPUs (AMD EPYC).", "Together these used 49 vCPU-minutes."]}}